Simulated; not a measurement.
{"formula": "BaTiRuO6", "space_group": "P312", "property": "magnetic ground state among collinear orders", "method": {"name": "r²SCAN", "program": "dft", "known_error": "On insulators without a U in our tests, it told rightly whether a magnet has a net moment or is an antiferromagnet in 124 of 135, missed measured ordered moments by 0.4 μB on average, and gave an order to 9 of 22 that really have none. Its competing phases and elements may have used any of our builds. Put on one zero, their energies agreed within 0.13 meV per atom in nine of ten, but about one magnetic run in fifty ended in another state."}, "notes": ["The moments are spins alone, and a site's is that within a sphere whose radius is about 0.4 of its atom's shortest bond. That holds only a third to three quarters of a 4d or 5d ion's spin."], "caution": "Some of these results are doubtful; see the notes after them.", "structure": {"cell": {"a": 5.189, "c": 5.679}, "sites": [["Ba", "1a", 0, 0, 0], ["Ti", "1d", "1/3", "2/3", 0.5], ["Ru", "1f", "2/3", "1/3", 0.5], ["O", "6l", 0.4037, 0.0063, 0.6947]], "relaxed_in": "r²SCAN", "starting_structure": "a calculated one from the Alexandria database"}, "values": {"magnetic_order": "antiferromagnetic", "kind_of_order_is_decided_in_this_method": false, "net_moment_μB_per_formula_unit": 0.0, "site_moments_μB": {"Ti": [0.03, -0.03], "Ru": [1.03, -1.03], "O": [0.11, -0.11, 0.07, -0.07, 0.03, -0.03]}, "list_of_orders_from_another_structure_or_filling": [{"order": "the ground state's order (spins opposed in none of the Ru–Ru pairs at 5.15 Å and all at 5.68 Å)", "energy_meV_per_magnetic_atom": -0.9}, {"order": "parallel spins", "energy_meV_per_magnetic_atom": 0}, {"order": "spins opposed in half of the Ru–Ru pairs at 5.15 Å and none at 5.68 Å", "energy_meV_per_magnetic_atom": 12.2}, {"order": "spins opposed in all of the Ru–Ru pairs at 5.15 Å and all at 5.68 Å", "energy_meV_per_magnetic_atom": 21}]}, "ground_state": {"method": "r²SCAN", "program": "dft", "energy_above_hull_meV_per_atom": 62}, "notes_on_the_results": {"notes": ["By their coarse meshes of k-points, the list's energies can be several meV off.", "The runs in the list of orders had another structure, spin state or filling of the orbitals than the ground state, so their energies don't measure the coupling of its spins.", "In a separate calculation of its elastic constants at 0 K, a strain lowered the structure's energy, so it came out mechanically unstable. These values are for it undistorted.", "The magnetic order is undecided, since the lowest states are too close to rank with confidence. One of them has a net moment of 2.0 μB per formula unit, and the values are for another. Spins are parallel out to 5.19 Å, and opposed in all of the Ru–Ru pairs at 5.68 Å and in all at 7.69 Å. The spins form alternating (001) layers, 5.7 Å apart.", "This is the lowest state found from 13 collinear starts. The list's distances and energies, per Ru, are from rougher runs with fewer k-points, on one structure close to the final one. With the two compared states relaxed and with the full k-points, this state lies 0.8 meV per Ru below parallel spins. In the rougher runs, an opposed order at −0.9 meV per Ru has a gap in r²SCAN that is 0.19 eV wider than parallel spins'. The list leaves out further states, from +24 up.", "Parallel spins gain 39 meV per Ru on leaving the crystal's symmetry, under which the electrons share a degenerate level's orbitals equally. That comes from filling some of those orbitals rather than others, together with the distortion, and mostly from the filling if the atoms hardly move. The comparison of the orders allows for it.", "A distortion to a lower symmetry strains the crystal by up to 2.6% and shifts atoms by up to 0.06 Å, which is averaged out in the structure that is given. Before that averaging, Ru has 6 O (2 at 1.86, 2 at 1.93 and 2 at 1.94 Å).", "Without a U, the gap in r²SCAN of a compound with moments on an open d shell can be several times too narrow.", "The ground state leaves out spin–orbit coupling, which is strong on Ru, and can change or remove the moments, and with them the order and any gap."]}}